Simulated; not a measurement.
{"material": "amorphous Al₀.₇Mg₀.₃O₀.₉₈N₀.₂₅ on GaN", "family": "amorphous insulators on GaN and silicon carbide", "design": {"channel": "GaN", "host": "Al", "guest": "Mg", "share": 0.3, "nitrogen": 0.2}, "what": "one periodic stack of amorphous Al₀.₇Mg₀.₃O₀.₉₈N₀.₂₅ and GaN(0001), with two interfaces", "formula": "Al42Ga120Mg18H18N136O66", "method": "Quenched from the melt with the learned potential PET-MAD, and partly relaxed in r²SCAN with the channel's inner planes held. The barriers use this stack's line-up, HSE06 edges for the channel, and dielectric-dependent PBE0 edges for the vibrating glass. The channel is two mirrored halves, whose backs are capped with hydrogen and face each other across a gap.", "check_against_measurements": {"summary": "Barriers for holes were compared with 18 photoemission values from three groups, mostly of simple oxides on GaN. A change of insulator within one group's values was 0.63 eV off, against 1.03 eV for predicting no change, but among the metal oxides alone it was hardly better than predicting no change. Barriers for electrons failed the same check (1.6 eV off, no better than no change), and oxynitrides, the interface's own dipole and the other properties are unchecked.", "properties": {"barrier for holes": {"bar": "missed, with an error in a change of 0.63 eV, where 0.5 was allowed and predicting no change gives 1.03", "least_change_taken_as_resolved": "0.65 eV"}}, "failed": {"barrier for electrons": "an error in a change of 1.63 eV, against a bar of 0.50 and 1.60 for predicting no change"}}, "known_limit": "Against 12 measured cases on GaN and SiC, ten of this method's conduction edges were within about 0.8 eV, as often high as low. MgO's was about 3 eV too low, and that of an oxide of Al and Ti 1.5 eV too high. So a change in the barrier for electrons between insulators was no better than predicting none.", "caveats": ["By our own rule, a cell is partly crystallised if its cations' strongest Bragg peak is over half a perfect crystal's. Glassy ones have 0.15 to 0.4 of it, and some lie between.", "The hybrid's gaps of these glasses can miss those of real films by about 2 eV either way. Silica's is 9.9 eV against a measured 8.9 (Afanas'ev and Stesmans, 2000), and MgO's barriers on GaN are 2.3 eV for holes and 0.1 for electrons, against a measured 1.2 and 2.8 (Supardan and colleagues, 2019)."], "against_photoemission": "This very pair wasn't compared. In the check's Al₂O₃ on GaN, the insulator's conduction edge over the channel's valence edge is 0.13 eV above the median of 3 series of measurements (whose values span 0.8 eV), and the barrier for holes is within 0.1 eV of the median of 2 series of measurements (whose values span 0.8 eV). Nitrogen moves the valence edge, and this design may miss by another amount.", "quench_ps": 13.8, "partly_crystallised": false, "strongest_bragg_peak_of_the_cations": 0.195, "barriers_ev": {"electrons": 1.833, "holes": 0.589}, "r2scan_gap_at_one_k_point_ev": 1.329, "largest_force_left_ev_angstrom": 0.052, "structure_from_learned_potential": {"lattice_angstrom": [[9.567, 5.524, 0.0], [-9.567, 5.524, 0.0], [0.0, 0.0, 47.382]], "sites_fractional": [["Ga", 0.0141, 0.5056, 0.5914], ["Ga", 0.1741, 0.8386, 0.5917], ["Ga", 0.0055, 0.0017, 0.5919], ["Ga", 0.1793, 0.3357, 0.5937], ["Ga", 0.3419, 0.6642, 0.5912], ["Ga", 0.3433, 0.169, 0.5923], ["Ga", 0.5123, 0.5038, 0.5921], ["Ga", 0.6754, 0.8424, 0.5919], ["Ga", 0.5025, 0.9963, 0.5976], ["Ga", 0.6754, 0.3347, 0.5912], ["Ga", 0.8419, 0.6711, 0.5892], ["Ga", 0.8442, 0.1741, 0.5916], ["N", 0.1764, 0.6725, 0.579], ["N", 0.3426, 0.0022, 0.5796], ["N", 0.174, 0.1666, 0.5792], ["N", 0.3432, 0.4991, 0.5777], ["N", 0.5043, 0.8364, 0.5791], ["N", 0.5104, 0.3359, 0.578], ["N", 0.6755, 0.6742, 0.5782], ["N", 0.8416, 0.0068, 0.5784], ["N", 0.6693, 0.1638, 0.5803], ["N", 0.8431, 0.5016, 0.5785], ["N", 0.0082, 0.8369, 0.5777], ["N", 0.0135, 0.339, 0.5784], ["Ga", 0.168, 0.6676, 0.5373], ["Ga", 0.3355, 0.0007, 0.5381], ["Ga", 0.1677, 0.1671, 0.5378], ["Ga", 0.3341, 0.4992, 0.5372], ["Ga", 0.5004, 0.8346, 0.5379], ["Ga", 0.501, 0.3338, 0.5372], ["Ga", 0.6667, 0.6675, 0.5371], ["Ga", 0.8344, 0.0007, 0.5373], ["Ga", 0.6659, 0.165, 0.5382], ["Ga", 0.8344, 0.4996, 0.537], ["Ga", 0.0015, 0.8345, 0.5368], ["Ga", 0.0023, 0.3339, 0.5374], ["N", 0.0, 0.5, 0.5238], ["N", 0.1667, 0.8333, 0.5238], ["N", 0.0, 0.0, 0.5238], ["N", 0.1667, 0.3333, 0.5238], ["N", 0.3333, 0.6667, 0.5238], ["N", 0.3333, 0.1667, 0.5238], ["N", 0.5, 0.5, 0.5238], ["N", 0.6667, 0.8333, 0.5238], ["N", 0.5, 0.0, 0.5238], ["N", 0.6667, 0.3333, 0.5238], ["N", 0.8333, 0.6667, 0.5238], ["N", 0.8333, 0.1667, 0.5238], ["Ga", 0.0, 0.5, 0.4825], ["Ga", 0.1667, 0.8333, 0.4825], ["Ga", 0.0, 0.0, 0.4825], ["Ga", 0.1667, 0.3333, 0.4825], ["Ga", 0.3333, 0.6667, 0.4825], ["Ga", 0.3333, 0.1667, 0.4825], ["Ga", 0.5, 0.5, 0.4825], ["Ga", 0.6667, 0.8333, 0.4825], ["Ga", 0.5, 0.0, 0.4825], ["Ga", 0.6667, 0.3333, 0.4825], ["Ga", 0.8333, 0.6667, 0.4825], ["Ga", 0.8333, 0.1667, 0.4825], ["N", 0.1667, 0.6667, 0.469], ["N", 0.3333, 1.0, 0.469], ["N", 0.1667, 0.1667, 0.469], ["N", 0.3333, 0.5, 0.469], ["N", 0.5, 0.8333, 0.469], ["N", 0.5, 0.3333, 0.469], ["N", 0.6667, 0.6667, 0.469], ["N", 0.8333, 1.0, 0.469], ["N", 0.6667, 0.1667, 0.469], ["N", 0.8333, 0.5, 0.469], ["N", 0.0, 0.8333, 0.469], ["N", 1.0, 0.3333, 0.469], ["Ga", 0.1667, 0.6667, 0.4277], ["Ga", 0.3333, 1.0, 0.4277], ["Ga", 0.1667, 0.1667, 0.4277], ["Ga", 0.3333, 0.5, 0.4277], ["Ga", 0.5, 0.8333, 0.4277], ["Ga", 0.5, 0.3333, 0.4277], ["Ga", 0.6667, 0.6667, 0.4277], ["Ga", 0.8333, 1.0, 0.4277], ["Ga", 0.6667, 0.1667, 0.4277], ["Ga", 0.8333, 0.5, 0.4277], ["Ga", 0.0, 0.8333, 0.4277], ["Ga", 1.0, 0.3333, 0.4277], ["N", 0.0, 0.5, 0.4142], ["N", 0.1667, 0.8333, 0.4142], ["N", 0.0, 0.0, 0.4142], ["N", 0.1667, 0.3333, 0.4142], ["N", 0.3333, 0.6667, 0.4142], ["N", 0.3333, 0.1667, 0.4142], ["N", 0.5, 0.5, 0.4142], ["N", 0.6667, 0.8333, 0.4142], ["N", 0.5, 0.0, 0.4142], ["N", 0.6667, 0.3333, 0.4142], ["N", 0.8333, 0.6667, 0.4142], ["N", 0.8333, 0.1667, 0.4142], ["Ga", 0.0, 0.5, 0.3729], ["Ga", 0.1667, 0.8333, 0.3729], ["Ga", 0.0, 0.0, 0.3729], ["Ga", 0.1667, 0.3333, 0.3729], ["Ga", 0.3333, 0.6667, 0.3729], ["Ga", 0.3333, 0.1667, 0.3729], ["Ga", 0.5, 0.5, 0.3729], ["Ga", 0.6667, 0.8333, 0.3729], ["Ga", 0.5, 0.0, 0.3729], ["Ga", 0.6667, 0.3333, 0.3729], ["Ga", 0.8333, 0.6667, 0.3729], ["Ga", 0.8333, 0.1667, 0.3729], ["N", 0.1667, 0.6667, 0.3594], ["N", 0.3333, 1.0, 0.3594], ["N", 0.1667, 0.1667, 0.3594], ["N", 0.3333, 0.5, 0.3594], ["N", 0.5, 0.8333, 0.3594], ["N", 0.5, 0.3333, 0.3594], ["N", 0.6667, 0.6667, 0.3594], ["N", 0.8333, 1.0, 0.3594], ["N", 0.6667, 0.1667, 0.3594], ["N", 0.8333, 0.5, 0.3594], ["N", 0.0, 0.8333, 0.3594], ["N", 1.0, 0.3333, 0.3594], ["H", 0.3333, 1.0, 0.3379], ["H", 0.1667, 0.1667, 0.3379], ["H", 0.3333, 0.5, 0.3379], ["H", 0.5, 0.8333, 0.3379], ["H", 0.6667, 0.6667, 0.3379], ["H", 0.6667, 0.1667, 0.3379], ["H", 0.8333, 0.5, 0.3379], ["H", 0.0, 0.8333, 0.3379], ["H", 1.0, 0.3333, 0.3379], ["Ga", 0.9951, 0.4982, 0.9978], ["Ga", 0.168, 0.8331, 0.0069], ["Ga", 0.0014, 0.0059, 0.0033], ["Ga", 0.167, 0.3367, 0.0036], ["Ga", 0.3344, 0.6693, 0.999], ["Ga", 0.3316, 0.1698, 0.0011], ["Ga", 0.4988, 0.5016, 0.0012], ["Ga", 0.6671, 0.8355, 0.0011], ["Ga", 0.5063, 0.0044, 0.9971], ["Ga", 0.6681, 0.3357, 0.0011], ["Ga", 0.8344, 0.6701, 1.0], ["Ga", 0.8367, 0.17, 0.9978], ["N", 0.1624, 0.6634, 0.0132], ["N", 0.3362, 0.0016, 0.0122], ["N", 0.1678, 0.169, 0.0156], ["N", 0.3331, 0.5048, 0.0143], ["N", 0.5, 0.8374, 0.0129], ["N", 0.4993, 0.3325, 0.0142], ["N", 0.6692, 0.6695, 0.0142], ["N", 0.8344, 0.0047, 0.0141], ["N", 0.6699, 0.1677, 0.0131], ["N", 0.8352, 0.5049, 0.0132], ["N", 0.0021, 0.8371, 0.0138], ["N", 0.9975, 0.336, 0.0137], ["Ga", 0.1658, 0.6635, 0.0552], ["Ga", 0.3363, 0.0021, 0.0551], ["Ga", 0.1673, 0.1672, 0.0561], ["Ga", 0.3339, 0.5012, 0.0553], ["Ga", 0.5, 0.8343, 0.0543], ["Ga", 0.5006, 0.3337, 0.0551], ["Ga", 0.6671, 0.6671, 0.055], ["Ga", 0.8327, 0.0014, 0.0551], ["Ga", 0.6675, 0.1664, 0.0542], ["Ga", 0.8341, 0.5006, 0.0545], ["Ga", 0.9986, 0.8331, 0.0559], ["Ga", 0.9982, 0.3331, 0.0548], ["N", 0.0, 0.5, 0.0683], ["N", 0.1667, 0.8333, 0.0683], ["N", 0.0, 0.0, 0.0683], ["N", 0.1667, 0.3333, 0.0683], ["N", 0.3333, 0.6667, 0.0683], ["N", 0.3333, 0.1667, 0.0683], ["N", 0.5, 0.5, 0.0683], ["N", 0.6667, 0.8333, 0.0683], ["N", 0.5, 0.0, 0.0683], ["N", 0.6667, 0.3333, 0.0683], ["N", 0.8333, 0.6667, 0.0683], ["N", 0.8333, 0.1667, 0.0683], ["Ga", 0.0, 0.5, 0.1096], ["Ga", 0.1667, 0.8333, 0.1096], ["Ga", 0.0, 0.0, 0.1096], ["Ga", 0.1667, 0.3333, 0.1096], ["Ga", 0.3333, 0.6667, 0.1096], ["Ga", 0.3333, 0.1667, 0.1096], ["Ga", 0.5, 0.5, 0.1096], ["Ga", 0.6667, 0.8333, 0.1096], ["Ga", 0.5, 0.0, 0.1096], ["Ga", 0.6667, 0.3333, 0.1096], ["Ga", 0.8333, 0.6667, 0.1096], ["Ga", 0.8333, 0.1667, 0.1096], ["N", 0.1667, 0.6667, 0.1231], ["N", 0.3333, 1.0, 0.1231], ["N", 0.1667, 0.1667, 0.1231], ["N", 0.3333, 0.5, 0.1231], ["N", 0.5, 0.8333, 0.1231], ["N", 0.5, 0.3333, 0.1231], ["N", 0.6667, 0.6667, 0.1231], ["N", 0.8333, 1.0, 0.1231], ["N", 0.6667, 0.1667, 0.1231], ["N", 0.8333, 0.5, 0.1231], ["N", 0.0, 0.8333, 0.1231], ["N", 1.0, 0.3333, 0.1231], ["Ga", 0.1667, 0.6667, 0.1644], ["Ga", 0.3333, 1.0, 0.1644], ["Ga", 0.1667, 0.1667, 0.1644], ["Ga", 0.3333, 0.5, 0.1644], ["Ga", 0.5, 0.8333, 0.1644], ["Ga", 0.5, 0.3333, 0.1644], ["Ga", 0.6667, 0.6667, 0.1644], ["Ga", 0.8333, 1.0, 0.1644], ["Ga", 0.6667, 0.1667, 0.1644], ["Ga", 0.8333, 0.5, 0.1644], ["Ga", 0.0, 0.8333, 0.1644], ["Ga", 1.0, 0.3333, 0.1644], ["N", 0.0, 0.5, 0.1779], ["N", 0.1667, 0.8333, 0.1779], ["N", 0.0, 0.0, 0.1779], ["N", 0.1667, 0.3333, 0.1779], ["N", 0.3333, 0.6667, 0.1779], ["N", 0.3333, 0.1667, 0.1779], ["N", 0.5, 0.5, 0.1779], ["N", 0.6667, 0.8333, 0.1779], ["N", 0.5, 0.0, 0.1779], ["N", 0.6667, 0.3333, 0.1779], ["N", 0.8333, 0.6667, 0.1779], ["N", 0.8333, 0.1667, 0.1779], ["Ga", 0.0, 0.5, 0.2193], ["Ga", 0.1667, 0.8333, 0.2193], ["Ga", 0.0, 0.0, 0.2193], ["Ga", 0.1667, 0.3333, 0.2193], ["Ga", 0.3333, 0.6667, 0.2193], ["Ga", 0.3333, 0.1667, 0.2193], ["Ga", 0.5, 0.5, 0.2193], ["Ga", 0.6667, 0.8333, 0.2193], ["Ga", 0.5, 0.0, 0.2193], ["Ga", 0.6667, 0.3333, 0.2193], ["Ga", 0.8333, 0.6667, 0.2193], ["Ga", 0.8333, 0.1667, 0.2193], ["N", 0.1667, 0.6667, 0.2328], ["N", 0.3333, 1.0, 0.2328], ["N", 0.1667, 0.1667, 0.2328], ["N", 0.3333, 0.5, 0.2328], ["N", 0.5, 0.8333, 0.2328], ["N", 0.5, 0.3333, 0.2328], ["N", 0.6667, 0.6667, 0.2328], ["N", 0.8333, 1.0, 0.2328], ["N", 0.6667, 0.1667, 0.2328], ["N", 0.8333, 0.5, 0.2328], ["N", 0.0, 0.8333, 0.2328], ["N", 1.0, 0.3333, 0.2328], ["H", 0.3333, 1.0, 0.2543], ["H", 0.1667, 0.1667, 0.2543], ["H", 0.3333, 0.5, 0.2543], ["H", 0.5, 0.8333, 0.2543], ["H", 0.6667, 0.6667, 0.2543], ["H", 0.6667, 0.1667, 0.2543], ["H", 0.8333, 0.5, 0.2543], ["H", 0.0, 0.8333, 0.2543], ["H", 1.0, 0.3333, 0.2543], ["O", 0.5065, 0.0594, 0.8749], ["O", 0.402, 0.7587, 0.7274], ["Mg", 0.1183, 0.2067, 0.8075], ["N", 0.7601, 0.0689, 0.6793], ["O", 0.7382, 0.5424, 0.6785], ["O", 0.6646, 0.8539, 0.6302], ["Al", 0.3866, 0.2041, 0.7753], ["Al", 0.8686, 0.2371, 0.7554], ["Al", 0.1188, 0.1678, 0.7442], ["O", 0.3228, 0.6963, 0.9623], ["O", 0.8389, 0.9481, 0.8601], ["O", 0.0777, 0.8874, 0.8773], ["O", 0.1927, 0.0731, 0.7278], ["Al", 0.2611, 0.7734, 0.7059], ["Mg", 0.6894, 0.4046, 0.7686], ["O", 0.9813, 0.4713, 0.9586], ["Mg", 0.9158, 0.5999, 0.6957], ["Al", 0.1276, 0.7981, 0.903], ["O", 0.6756, 0.3359, 0.9625], ["Al", 0.7979, 0.0367, 0.7155], ["N", 0.1001, 0.6313, 0.7211], ["N", 0.5793, 0.3643, 0.8637], ["Al", 0.8329, 0.6889, 0.801], ["O", 0.1802, 0.4068, 0.8095], ["N", 0.2914, 0.795, 0.9051], ["Al", 0.7665, 0.9201, 0.7652], ["N", 0.92, 0.0945, 0.7496], ["O", 0.7294, 0.2792, 0.9118], ["Mg", 0.5188, 0.6675, 0.6455], ["O", 0.2702, 0.9142, 0.8309], ["Mg", 0.5766, 0.8783, 0.8174], ["O", 0.4503, 0.2478, 0.8106], ["O", 0.8538, 0.6702, 0.6289], ["Mg", 0.4017, 0.5907, 0.8616], ["Mg", 0.3942, 0.445, 0.7397], ["O", 0.4204, 0.4931, 0.8946], ["Al", 0.1919, 0.5534, 0.6516], ["O", 0.3383, 0.6305, 0.6293], ["Al", 0.9661, 0.5591, 0.7493], ["N", 0.8399, 0.168, 0.9554], ["Mg", 0.3498, 0.0284, 0.9371], ["N", 0.804, 0.8383, 0.796], ["Al", 0.8279, 0.9948, 0.9459], ["O", 0.0302, 0.4995, 0.6318], ["Al", 0.5822, 0.4945, 0.8883], ["O", 0.4583, 0.5232, 0.8277], ["Al", 0.3508, 0.5375, 0.801], ["N", 0.5335, 0.5009, 0.6321], ["O", 0.1304, 0.6124, 0.8358], ["Mg", 0.8236, 0.4884, 0.9307], ["Al", 0.1149, 0.4616, 0.7188], ["O", 0.4934, 0.3351, 0.7496], ["O", 0.6925, 0.5109, 0.8045], ["N", 0.8601, 0.8981, 0.9171], ["O", 0.576, 0.2264, 0.6936], ["O", 0.363, 0.3282, 0.6804], ["Al", 0.8936, 0.9677, 0.8244], ["O", 0.4277, 0.7852, 0.8501], ["Mg", 0.9407, 0.5482, 0.8206], ["Al", 0.0965, 0.4392, 0.8382], ["Al", 0.1364, 0.9887, 0.6945], ["O", 0.7064, 0.8616, 0.7283], ["Al", 0.2831, 0.7616, 0.8281], ["O", 0.0785, 0.0349, 0.83], ["O", 0.6122, 0.0752, 0.8202], ["N", 0.1315, 0.2056, 0.9112], ["Al", 0.7316, 0.2172, 0.6944], ["O", 0.1392, 0.3056, 0.9654], ["Mg", 0.509, 0.3477, 0.9442], ["Al", 0.7022, 0.5205, 0.6438], ["Al", 0.5906, 0.0812, 0.7782], ["O", 0.5038, 0.5026, 0.9637], ["Al", 0.5475, 0.4151, 0.8278], ["Al", 0.3676, 0.3425, 0.6437], ["Al", 0.5767, 0.2322, 0.89], ["O", 0.3754, 0.1952, 0.6309], ["O", 0.9957, 0.41, 0.7493], ["N", 0.7538, 0.2541, 0.7812], ["Al", 0.9928, 0.8285, 0.6439], ["O", 0.5205, 0.0465, 0.9586], ["O", 0.1348, 0.8898, 0.9349], ["Al", 0.5477, 0.735, 0.7107], ["Mg", 0.4607, 0.1051, 0.8364], ["Al", 0.1987, 0.3003, 0.6902], ["Al", 0.9634, 0.8537, 0.9416], ["Al", 0.0257, 0.3455, 0.9452], ["Al", 0.2307, 0.384, 0.8985], ["Al", 0.8001, 0.2105, 0.8155], ["O", 0.9136, 0.3644, 0.8342], ["N", 0.5986, 0.9176, 0.7751], ["O", 0.6578, 0.5071, 0.9212], ["O", 0.1565, 0.4393, 0.6811], ["Al", 0.1621, 0.1762, 0.947], ["O", 0.9803, 0.971, 0.6304], ["Mg", 0.6622, 0.6595, 0.9454], ["N", 0.188, 0.3424, 0.7277], ["O", 0.2096, 0.3345, 0.6321], ["O", 0.7122, 0.674, 0.8769], ["N", 0.4867, 0.9875, 0.639], ["Mg", 0.018, 0.0357, 0.8866], ["O", 0.7114, 0.3594, 0.6324], ["O", 0.8701, 0.3751, 0.6812], ["Al", 0.7325, 0.8414, 0.8877], ["O", 0.4403, 0.081, 0.7645], ["O", 0.9062, 0.1298, 0.8144], ["Mg", 0.4068, 0.1154, 0.7196], ["O", 0.5334, 0.7851, 0.6771], ["O", 0.6939, 0.8447, 0.9629], ["O", 0.5342, 0.5753, 0.7148], ["N", 0.9363, 0.7237, 0.8349], ["Mg", 0.6151, 0.4493, 0.7093], ["O", 0.1602, 0.8506, 0.6315], ["O", 0.3541, 0.7138, 0.7992], ["O", 0.0785, 0.1171, 0.6829], ["O", 0.0004, 0.8244, 0.6809], ["Al", 0.6163, 0.9409, 0.6562], ["O", 0.7994, 0.5033, 0.7339], ["Mg", 0.5133, 0.1788, 0.6537], ["Al", 0.8889, 0.7059, 0.872], ["O", 0.3075, 0.1699, 0.9622], ["O", 0.1976, 0.4364, 0.8658], ["Al", 0.1033, 0.893, 0.8389], ["O", 0.166, 0.4736, 0.9216], ["N", 0.293, 0.9519, 0.6915], ["O", 0.7421, 0.1597, 0.7283], ["O", 0.856, 0.6971, 0.9608], ["O", 0.9515, 0.6498, 0.9017], ["Mg", 0.9351, 0.0953, 0.6536], ["Al", 0.683, 0.1932, 0.945], ["Al", 0.442, 0.7547, 0.7639], ["O", 0.5808, 0.841, 0.896], ["O", 0.4542, 0.1994, 0.9165], ["O", 0.2435, 0.7131, 0.67], ["Al", 0.4569, 0.8837, 0.8836], ["O", 0.4259, 0.5851, 0.7681], ["O", 0.9418, 0.6239, 0.7821], ["Al", 0.2638, 0.6543, 0.9291], ["Al", 0.3039, 0.884, 0.6552], ["Al", 0.8719, 0.3552, 0.6447], ["O", 0.869, 0.2066, 0.6302], ["O", 0.2222, 0.1971, 0.7762], ["O", 0.0025, 0.0141, 0.9627]]}, "structure_after_r2scan": {"lattice_angstrom": [[9.567, 5.524, 0.0], [-9.567, 5.524, 0.0], [0.0, 0.0, 47.382]], "sites_fractional": [["Ga", 0.0077, 0.5015, 0.5916], ["Ga", 0.1676, 0.8339, 0.5912], ["Ga", 0.0003, 0.9979, 0.5919], ["Ga", 0.174, 0.3346, 0.5932], ["Ga", 0.3373, 0.6619, 0.591], ["Ga", 0.3384, 0.1655, 0.5922], ["Ga", 0.5063, 0.4995, 0.5919], ["Ga", 0.6701, 0.8392, 0.5921], ["Ga", 0.4949, 0.9923, 0.5979], ["Ga", 0.6713, 0.3315, 0.5913], ["Ga", 0.8358, 0.6664, 0.589], ["Ga", 0.8389, 0.1696, 0.5917], ["N", 0.1711, 0.6683, 0.5788], ["N", 0.3364, 0.9986, 0.5795], ["N", 0.1692, 0.1648, 0.5794], ["N", 0.3389, 0.4969, 0.5774], ["N", 0.5001, 0.834, 0.579], ["N", 0.5059, 0.332, 0.5779], ["N", 0.6702, 0.671, 0.5782], ["N", 0.837, 0.0032, 0.5783], ["N", 0.6644, 0.1602, 0.5803], ["N", 0.8393, 0.4991, 0.5779], ["N", 0.0027, 0.8334, 0.5775], ["N", 0.0078, 0.3355, 0.5783], ["Ga", 0.1673, 0.6669, 0.5374], ["Ga", 0.3351, 0.0003, 0.5381], ["Ga", 0.1671, 0.1669, 0.538], ["Ga", 0.3338, 0.4992, 0.5371], ["Ga", 0.4999, 0.8345, 0.5381], ["Ga", 0.5007, 0.3334, 0.5373], ["Ga", 0.6661, 0.6674, 0.5373], ["Ga", 0.8337, 0.0003, 0.5374], ["Ga", 0.6651, 0.1644, 0.5385], ["Ga", 0.8341, 0.4994, 0.537], ["Ga", 0.0008, 0.834, 0.5368], ["Ga", 0.0016, 0.3336, 0.5375], ["N", 0.0, 0.5, 0.5238], ["N", 0.1667, 0.8333, 0.5238], ["N", 0.0, 0.0, 0.5238], ["N", 0.1667, 0.3333, 0.5238], ["N", 0.3333, 0.6667, 0.5238], ["N", 0.3333, 0.1667, 0.5238], ["N", 0.5, 0.5, 0.5238], ["N", 0.6667, 0.8333, 0.5238], ["N", 0.5, 0.0, 0.5238], ["N", 0.6667, 0.3333, 0.5238], ["N", 0.8333, 0.6667, 0.5238], ["N", 0.8333, 0.1667, 0.5238], ["Ga", 0.0, 0.5, 0.4825], ["Ga", 0.1667, 0.8333, 0.4825], ["Ga", 0.0, 0.0, 0.4825], ["Ga", 0.1667, 0.3333, 0.4825], ["Ga", 0.3333, 0.6667, 0.4825], ["Ga", 0.3333, 0.1667, 0.4825], ["Ga", 0.5, 0.5, 0.4825], ["Ga", 0.6667, 0.8333, 0.4825], ["Ga", 0.5, 0.0, 0.4825], ["Ga", 0.6667, 0.3333, 0.4825], ["Ga", 0.8333, 0.6667, 0.4825], ["Ga", 0.8333, 0.1667, 0.4825], ["N", 0.1667, 0.6667, 0.469], ["N", 0.3333, 1.0, 0.469], ["N", 0.1667, 0.1667, 0.469], ["N", 0.3333, 0.5, 0.469], ["N", 0.5, 0.8333, 0.469], ["N", 0.5, 0.3333, 0.469], ["N", 0.6667, 0.6667, 0.469], ["N", 0.8333, 1.0, 0.469], ["N", 0.6667, 0.1667, 0.469], ["N", 0.8333, 0.5, 0.469], ["N", 0.0, 0.8333, 0.469], ["N", 1.0, 0.3333, 0.469], ["Ga", 0.1667, 0.6667, 0.4277], ["Ga", 0.3333, 1.0, 0.4277], ["Ga", 0.1667, 0.1667, 0.4277], ["Ga", 0.3333, 0.5, 0.4277], ["Ga", 0.5, 0.8333, 0.4277], ["Ga", 0.5, 0.3333, 0.4277], ["Ga", 0.6667, 0.6667, 0.4277], ["Ga", 0.8333, 1.0, 0.4277], ["Ga", 0.6667, 0.1667, 0.4277], ["Ga", 0.8333, 0.5, 0.4277], ["Ga", 0.0, 0.8333, 0.4277], ["Ga", 1.0, 0.3333, 0.4277], ["N", 0.0, 0.5, 0.4142], ["N", 0.1667, 0.8333, 0.4142], ["N", 0.0, 0.0, 0.4142], ["N", 0.1667, 0.3333, 0.4142], ["N", 0.3333, 0.6667, 0.4142], ["N", 0.3333, 0.1667, 0.4142], ["N", 0.5, 0.5, 0.4142], ["N", 0.6667, 0.8333, 0.4142], ["N", 0.5, 0.0, 0.4142], ["N", 0.6667, 0.3333, 0.4142], ["N", 0.8333, 0.6667, 0.4142], ["N", 0.8333, 0.1667, 0.4142], ["Ga", 0.0, 0.5, 0.3729], ["Ga", 0.1667, 0.8333, 0.3729], ["Ga", 0.0, 0.0, 0.3729], ["Ga", 0.1667, 0.3333, 0.3729], ["Ga", 0.3333, 0.6667, 0.3729], ["Ga", 0.3333, 0.1667, 0.3729], ["Ga", 0.5, 0.5, 0.3729], ["Ga", 0.6667, 0.8333, 0.3729], ["Ga", 0.5, 0.0, 0.3729], ["Ga", 0.6667, 0.3333, 0.3729], ["Ga", 0.8333, 0.6667, 0.3729], ["Ga", 0.8333, 0.1667, 0.3729], ["N", 0.1667, 0.6667, 0.3594], ["N", 0.3333, 1.0, 0.3594], ["N", 0.1667, 0.1667, 0.3594], ["N", 0.3333, 0.5, 0.3594], ["N", 0.5, 0.8333, 0.3594], ["N", 0.5, 0.3333, 0.3594], ["N", 0.6667, 0.6667, 0.3594], ["N", 0.8333, 1.0, 0.3594], ["N", 0.6667, 0.1667, 0.3594], ["N", 0.8333, 0.5, 0.3594], ["N", 0.0, 0.8333, 0.3594], ["N", 1.0, 0.3333, 0.3594], ["H", 0.3333, 1.0, 0.3379], ["H", 0.1667, 0.1667, 0.3379], ["H", 0.3333, 0.5, 0.3379], ["H", 0.5, 0.8333, 0.3379], ["H", 0.6667, 0.6667, 0.3379], ["H", 0.6667, 0.1667, 0.3379], ["H", 0.8333, 0.5, 0.3379], ["H", 0.0, 0.8333, 0.3379], ["H", 1.0, 0.3333, 0.3379], ["Ga", 0.9911, 0.4959, 0.9975], ["Ga", 0.1641, 0.8312, 0.0064], ["Ga", 0.9967, 0.0031, 0.0027], ["Ga", 0.1626, 0.3343, 0.0029], ["Ga", 0.3299, 0.6666, 0.9984], ["Ga", 0.3266, 0.1673, 0.0009], ["Ga", 0.4945, 0.4994, 0.0011], ["Ga", 0.6622, 0.8327, 0.001], ["Ga", 0.5012, 0.0021, 0.997], ["Ga", 0.6642, 0.3336, 0.0006], ["Ga", 0.8294, 0.6674, 0.9996], ["Ga", 0.8314, 0.167, 0.9973], ["N", 0.1588, 0.6617, 0.0131], ["N", 0.3324, 0.0, 0.0124], ["N", 0.163, 0.1667, 0.0154], ["N", 0.3287, 0.5022, 0.0141], ["N", 0.4951, 0.8348, 0.0127], ["N", 0.4955, 0.3302, 0.014], ["N", 0.665, 0.6673, 0.0142], ["N", 0.8302, 0.0023, 0.014], ["N", 0.6658, 0.1659, 0.013], ["N", 0.8311, 0.5027, 0.013], ["N", 0.9981, 0.8349, 0.0137], ["N", 0.9932, 0.3334, 0.0136], ["Ga", 0.1655, 0.6634, 0.0549], ["Ga", 0.3358, 0.0018, 0.0549], ["Ga", 0.1667, 0.1671, 0.0558], ["Ga", 0.3332, 0.5008, 0.055], ["Ga", 0.4992, 0.8339, 0.0541], ["Ga", 0.5001, 0.3334, 0.0548], ["Ga", 0.6665, 0.6668, 0.0549], ["Ga", 0.8322, 0.0012, 0.0549], ["Ga", 0.6672, 0.1663, 0.054], ["Ga", 0.8335, 0.5003, 0.0543], ["Ga", 0.9981, 0.8331, 0.0556], ["Ga", 0.9977, 0.3328, 0.0545], ["N", 0.0, 0.5, 0.0683], ["N", 0.1667, 0.8333, 0.0683], ["N", 0.0, 0.0, 0.0683], ["N", 0.1667, 0.3333, 0.0683], ["N", 0.3333, 0.6667, 0.0683], ["N", 0.3333, 0.1667, 0.0683], ["N", 0.5, 0.5, 0.0683], ["N", 0.6667, 0.8333, 0.0683], ["N", 0.5, 0.0, 0.0683], ["N", 0.6667, 0.3333, 0.0683], ["N", 0.8333, 0.6667, 0.0683], ["N", 0.8333, 0.1667, 0.0683], ["Ga", 0.0, 0.5, 0.1096], ["Ga", 0.1667, 0.8333, 0.1096], ["Ga", 0.0, 0.0, 0.1096], ["Ga", 0.1667, 0.3333, 0.1096], ["Ga", 0.3333, 0.6667, 0.1096], ["Ga", 0.3333, 0.1667, 0.1096], ["Ga", 0.5, 0.5, 0.1096], ["Ga", 0.6667, 0.8333, 0.1096], ["Ga", 0.5, 0.0, 0.1096], ["Ga", 0.6667, 0.3333, 0.1096], ["Ga", 0.8333, 0.6667, 0.1096], ["Ga", 0.8333, 0.1667, 0.1096], ["N", 0.1667, 0.6667, 0.1231], ["N", 0.3333, 1.0, 0.1231], ["N", 0.1667, 0.1667, 0.1231], ["N", 0.3333, 0.5, 0.1231], ["N", 0.5, 0.8333, 0.1231], ["N", 0.5, 0.3333, 0.1231], ["N", 0.6667, 0.6667, 0.1231], ["N", 0.8333, 1.0, 0.1231], ["N", 0.6667, 0.1667, 0.1231], ["N", 0.8333, 0.5, 0.1231], ["N", 0.0, 0.8333, 0.1231], ["N", 1.0, 0.3333, 0.1231], ["Ga", 0.1667, 0.6667, 0.1644], ["Ga", 0.3333, 1.0, 0.1644], ["Ga", 0.1667, 0.1667, 0.1644], ["Ga", 0.3333, 0.5, 0.1644], ["Ga", 0.5, 0.8333, 0.1644], ["Ga", 0.5, 0.3333, 0.1644], ["Ga", 0.6667, 0.6667, 0.1644], ["Ga", 0.8333, 1.0, 0.1644], ["Ga", 0.6667, 0.1667, 0.1644], ["Ga", 0.8333, 0.5, 0.1644], ["Ga", 0.0, 0.8333, 0.1644], ["Ga", 1.0, 0.3333, 0.1644], ["N", 0.0, 0.5, 0.1779], ["N", 0.1667, 0.8333, 0.1779], ["N", 0.0, 0.0, 0.1779], ["N", 0.1667, 0.3333, 0.1779], ["N", 0.3333, 0.6667, 0.1779], ["N", 0.3333, 0.1667, 0.1779], ["N", 0.5, 0.5, 0.1779], ["N", 0.6667, 0.8333, 0.1779], ["N", 0.5, 0.0, 0.1779], ["N", 0.6667, 0.3333, 0.1779], ["N", 0.8333, 0.6667, 0.1779], ["N", 0.8333, 0.1667, 0.1779], ["Ga", 0.0, 0.5, 0.2193], ["Ga", 0.1667, 0.8333, 0.2193], ["Ga", 0.0, 0.0, 0.2193], ["Ga", 0.1667, 0.3333, 0.2193], ["Ga", 0.3333, 0.6667, 0.2193], ["Ga", 0.3333, 0.1667, 0.2193], ["Ga", 0.5, 0.5, 0.2193], ["Ga", 0.6667, 0.8333, 0.2193], ["Ga", 0.5, 0.0, 0.2193], ["Ga", 0.6667, 0.3333, 0.2193], ["Ga", 0.8333, 0.6667, 0.2193], ["Ga", 0.8333, 0.1667, 0.2193], ["N", 0.1667, 0.6667, 0.2328], ["N", 0.3333, 1.0, 0.2328], ["N", 0.1667, 0.1667, 0.2328], ["N", 0.3333, 0.5, 0.2328], ["N", 0.5, 0.8333, 0.2328], ["N", 0.5, 0.3333, 0.2328], ["N", 0.6667, 0.6667, 0.2328], ["N", 0.8333, 1.0, 0.2328], ["N", 0.6667, 0.1667, 0.2328], ["N", 0.8333, 0.5, 0.2328], ["N", 0.0, 0.8333, 0.2328], ["N", 1.0, 0.3333, 0.2328], ["H", 0.3333, 1.0, 0.2543], ["H", 0.1667, 0.1667, 0.2543], ["H", 0.3333, 0.5, 0.2543], ["H", 0.5, 0.8333, 0.2543], ["H", 0.6667, 0.6667, 0.2543], ["H", 0.6667, 0.1667, 0.2543], ["H", 0.8333, 0.5, 0.2543], ["H", 0.0, 0.8333, 0.2543], ["H", 1.0, 0.3333, 0.2543], ["O", 0.4817, 0.0439, 0.8748], ["O", 0.3772, 0.7379, 0.7271], ["Mg", 0.0894, 0.1847, 0.8069], ["N", 0.7378, 0.0547, 0.6794], ["O", 0.7197, 0.5292, 0.6784], ["O", 0.6555, 0.8499, 0.6305], ["Al", 0.3595, 0.1825, 0.7762], ["Al", 0.8411, 0.2151, 0.7554], ["Al", 0.0923, 0.1452, 0.744], ["O", 0.3121, 0.6823, 0.9615], ["O", 0.8211, 0.9336, 0.8603], ["O", 0.0573, 0.8709, 0.8766], ["O", 0.1676, 0.0498, 0.7276], ["Al", 0.2374, 0.7516, 0.7056], ["Mg", 0.6649, 0.3822, 0.7685], ["O", 0.9733, 0.4654, 0.9588], ["Mg", 0.8936, 0.5731, 0.6956], ["Al", 0.1089, 0.7837, 0.9024], ["O", 0.6656, 0.3291, 0.9619], ["Al", 0.7684, 0.017, 0.7158], ["N", 0.0761, 0.611, 0.7207], ["N", 0.559, 0.352, 0.8637], ["Al", 0.8056, 0.6666, 0.8009], ["O", 0.151, 0.3851, 0.8089], ["N", 0.2697, 0.7759, 0.9042], ["Al", 0.7403, 0.8986, 0.7651], ["N", 0.893, 0.0731, 0.749], ["O", 0.712, 0.2669, 0.9109], ["Mg", 0.5114, 0.66, 0.6451], ["O", 0.2441, 0.8918, 0.8301], ["Mg", 0.5511, 0.8553, 0.817], ["O", 0.4225, 0.2263, 0.8115], ["O", 0.8405, 0.6617, 0.6284], ["Mg", 0.3739, 0.5693, 0.8605], ["Mg", 0.3702, 0.4229, 0.7396], ["O", 0.3997, 0.4803, 0.8942], ["Al", 0.1823, 0.5292, 0.6506], ["O", 0.3317, 0.6304, 0.629], ["Al", 0.9418, 0.5373, 0.7492], ["N", 0.8291, 0.1619, 0.9548], ["Mg", 0.3352, 0.0197, 0.937], ["N", 0.777, 0.8166, 0.7959], ["Al", 0.8154, 0.9871, 0.9454], ["O", 0.0215, 0.4864, 0.6315], ["Al", 0.5622, 0.4828, 0.888], ["O", 0.4297, 0.5009, 0.8271], ["Al", 0.3221, 0.5151, 0.8004], ["N", 0.524, 0.4924, 0.6317], ["O", 0.1057, 0.5898, 0.8358], ["Mg", 0.806, 0.4758, 0.9287], ["Al", 0.0917, 0.4398, 0.7187], ["O", 0.4653, 0.3101, 0.75], ["O", 0.6638, 0.4892, 0.8041], ["N", 0.8429, 0.8859, 0.917], ["O", 0.5512, 0.2118, 0.6952], ["O", 0.3432, 0.3072, 0.6798], ["Al", 0.8673, 0.9464, 0.8241], ["O", 0.4039, 0.7662, 0.8501], ["Mg", 0.9151, 0.5269, 0.8208], ["Al", 0.0686, 0.4158, 0.8383], ["Al", 0.1166, 0.9718, 0.694], ["O", 0.6802, 0.8405, 0.7281], ["Al", 0.2576, 0.7397, 0.8281], ["O", 0.053, 0.0138, 0.8292], ["O", 0.5844, 0.0517, 0.8202], ["N", 0.1155, 0.1897, 0.9109], ["Al", 0.7071, 0.2017, 0.6944], ["O", 0.1279, 0.2971, 0.9651], ["Mg", 0.496, 0.34, 0.944], ["Al", 0.6918, 0.5088, 0.6435], ["Al", 0.5637, 0.0584, 0.7787], ["O", 0.4954, 0.4974, 0.9637], ["Al", 0.5213, 0.3954, 0.8278], ["Al", 0.3569, 0.3369, 0.6436], ["Al", 0.557, 0.2194, 0.8892], ["O", 0.357, 0.1859, 0.6308], ["O", 0.9687, 0.3866, 0.7483], ["N", 0.7268, 0.2317, 0.7813], ["Al", 0.9796, 0.8165, 0.6436], ["O", 0.5088, 0.0394, 0.9585], ["O", 0.1205, 0.8801, 0.9342], ["Al", 0.523, 0.7141, 0.7105], ["Mg", 0.4322, 0.0809, 0.836], ["Al", 0.179, 0.2806, 0.6903], ["Al", 0.9503, 0.8459, 0.9411], ["Al", 0.0125, 0.3367, 0.9454], ["Al", 0.2107, 0.3673, 0.898], ["Al", 0.7727, 0.1884, 0.8157], ["O", 0.8856, 0.3417, 0.8347], ["N", 0.572, 0.8958, 0.7747], ["O", 0.6409, 0.497, 0.9207], ["O", 0.1365, 0.4184, 0.6811], ["Al", 0.1491, 0.1666, 0.9467], ["O", 0.969, 0.9601, 0.63], ["Mg", 0.6512, 0.6542, 0.9445], ["N", 0.1648, 0.3203, 0.7276], ["O", 0.2077, 0.3485, 0.6319], ["O", 0.6918, 0.6623, 0.877], ["N", 0.4646, 0.9697, 0.6389], ["Mg", 0.001, 0.0219, 0.8855], ["O", 0.7164, 0.3642, 0.6305], ["O", 0.8484, 0.3588, 0.6811], ["Al", 0.7136, 0.8302, 0.8877], ["O", 0.4117, 0.0576, 0.7656], ["O", 0.8782, 0.1073, 0.8139], ["Mg", 0.383, 0.0951, 0.7222], ["O", 0.5161, 0.7701, 0.677], ["O", 0.6818, 0.8394, 0.9629], ["O", 0.5067, 0.5524, 0.7139], ["N", 0.9106, 0.7032, 0.8346], ["Mg", 0.5934, 0.43, 0.7085], ["O", 0.1442, 0.8338, 0.6307], ["O", 0.3269, 0.6916, 0.799], ["O", 0.0613, 0.0996, 0.6817], ["O", 0.984, 0.809, 0.6803], ["Al", 0.5955, 0.9275, 0.6566], ["O", 0.7744, 0.4802, 0.7336], ["Mg", 0.4372, 0.1264, 0.6613], ["Al", 0.8676, 0.6916, 0.8717], ["O", 0.295, 0.1617, 0.9623], ["O", 0.1718, 0.4122, 0.8653], ["Al", 0.0779, 0.8725, 0.838], ["O", 0.1484, 0.4594, 0.9211], ["N", 0.2776, 0.9396, 0.6893], ["O", 0.714, 0.1399, 0.7283], ["O", 0.8439, 0.6916, 0.9607], ["O", 0.9323, 0.6364, 0.9014], ["Mg", 0.9079, 0.0713, 0.6542], ["Al", 0.6693, 0.185, 0.9443], ["Al", 0.4159, 0.7333, 0.7638], ["O", 0.5645, 0.8341, 0.8961], ["O", 0.4407, 0.19, 0.9168], ["O", 0.2231, 0.6885, 0.6701], ["Al", 0.4363, 0.8687, 0.8832], ["O", 0.3984, 0.5632, 0.7676], ["O", 0.9141, 0.5997, 0.782], ["Al", 0.247, 0.6401, 0.9286], ["Al", 0.2823, 0.8534, 0.6541], ["Al", 0.8607, 0.3443, 0.6448], ["O", 0.8599, 0.196, 0.6302], ["O", 0.1948, 0.1735, 0.7761], ["O", 0.9906, 0.0064, 0.9624]]}, "definitions": "The barrier for holes is the channel's valence edge less the insulator's, and that for electrons is the insulator's conduction edge less the channel's. By our own rule, the glass's valence edge passes over one filled level for every 20 anions, which in oxides usually puts it 0.2 to 0.7 eV under the highest, and with nitrogen can put it further. Its conduction edge passes over up to as many empty levels that are spread over fewer than ten atoms.", "run_times": ["r²SCAN and HSE06 on the channel's crystal (4 atoms): 11 s on 16 vCPUs (Intel Xeon).", "melt, quench and vibrations of the glass with PET-MAD, 6 runs (127 atoms): 2,707 to 2,852 s each on 4 vCPUs (AMD EPYC).", "r²SCAN relaxation of the glass in the DFT code, 6 runs (127 atoms): 159 to 229 s each on 16 vCPUs (AMD EPYC, Intel Xeon).", "levels of the glass in the DFT code, once with HSE06 and twice with dielectric-dependent PBE0, 6 runs (127 atoms): 179 to 374 s each on 16 vCPUs (AMD EPYC).", "melt and quench of the insulator on the channel with PET-MAD, 10 runs (310 atoms): 842 to 1,916 s each on 16 vCPUs (AMD EPYC, Intel Xeon).", "r²SCAN relaxation of the stack in the DFT code, 10 runs (400 atoms): 292 to 769 s each on 16 vCPUs (AMD EPYC, Intel Xeon)."]}